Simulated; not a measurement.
{"formula": "UTiSe4", "space_group": "P2/m", "property": "band gap", "method": {"name": "HSE06, without phonons or spin–orbit coupling", "program": "dft", "known_error": "We have no test on such magnets, and in our tests on four magnetic dioxides of actinides HSE06 missed the measured gap by 0.3 eV on average."}, "notes": ["The least direct gap is taken within one spin.", "HSE06 with spin–orbit coupling isn't set up here for magnets.", "Spin–orbit coupling, which is left out, splits a partly filled f shell, and may change this gap markedly.", "Coordinates of k are in the reciprocal axes of the conventional cell.", "The remaining notes are on the crystal's structure and ground state.", "A partly filled 5f shell has several states in r²SCAN, and a calculation can end in one that is up to 0.1 eV per atom above the lowest, with another gap and another ranking of the magnetic orders.", "The ground state's moments on uranium are the spins alone, without the orbital moments that spin–orbit coupling brings. The real moments on uranium, and their order, may be quite different, or they may vanish.", "r²SCAN puts the filled 5f levels of uranium too high and the empty ones too low, which can close a gap, and then makes its magnetic order unreliable.", "r²SCAN+rVV10 can give a metal moments that are too large, or that the real one lacks, and can choose the wrong order."], "caution": "Some of these results are doubtful; see the notes after them.", "structure": {"cell": {"a": 6.683, "b": 3.87, "c": 6.075, "beta": 90.94}, "sites": [["U", "1a", 0, 0, 0], ["Ti", "1e", 0.5, 0.5, 0], ["Se", "2m", 0.3566, 0, 0.2416], ["Se", "2n", 0.1908, 0.5, 0.7454]], "relaxed_in": "r²SCAN+rVV10", "starting_structure": "a calculated one, made by putting other elements into a structure from the Materials Project or the Crystallography Open Database and relaxing it with the learned potential PET-OMat"}, "values": {"band_gap_eV": 0.81, "gap_type": "indirect", "valence_top_at": "Γ", "conduction_bottom_at": "zone-boundary point k = (0.5, 0, −0.5)", "least_direct_gap_eV": 0.85, "least_direct_gap_at": "Γ", "band_gap_with_spin_orbit_eV": null}, "ground_state": {"method": "r²SCAN+rVV10", "program": "dft", "energy_above_hull_meV_per_atom": 85, "band_gap_eV": 0.0, "band_gap_with_spin_orbit_eV": 0.0, "magnetic_order": "ferromagnetic", "kind_of_order_is_decided_in_this_method": false}, "notes_on_the_results": {"notes": ["Both edges belong to the majority spin.", "HSE06's state is the lower of two that were found with the d or f orbitals filled differently, by 4 meV per atom.", "The structure was relaxed as a metal's, since r²SCAN+rVV10 leaves it no gap.", "The remaining notes are on the crystal's structure and ground state.", "The magnetic order is undecided, since the lowest states are too close to rank with confidence."]}, "run_times": {"this_property": ["HSE06 single point with band energies, 3 runs (6 atoms, 96 k-points, spin-polarised): from 16 min (bands at 13 k-points) to 39 min (bands at 7 k-points) on 16 vCPUs, summing to 79 min.", "PBEsol+U single point, 2 runs (6 atoms, 18 k-points, spin-polarised): 16 to 28 s each on 4 vCPUs (Intel Xeon).", "PBEsol+U search for the lowest filling of the orbitals (6 atoms, 18 k-points, spin-polarised, light settings): 4.0 min on 4 vCPUs (Intel Xeon).", "Together these used 21 vCPU-hours."]}}